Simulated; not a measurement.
{"formula": "Mg3WO6", "space_group": "P2_1/c", "property": "Bader charges", "method": {"name": "r²SCAN, with Bader's analysis of the density", "program": "our DFT code", "known_error": "In our tests on over 100 crystals, our DFT code's and VASP's mean charges of an element differed by 0.01 e in the median, and by about 0.3 e at most, in perchlorates, where our DFT code's match a calculation with all the electrons."}, "notes": ["A Bader charge is not an oxidation state: in a salt it's usually smaller, and in an alloy it also counts how the atoms share the space.", "Our own script averages the atoms' charges, and gives any maximum of the density on a bond between two like atoms of a non-metal or metalloid to those atoms.", "The values leave out spin–orbit coupling.", "The remaining notes are on the crystal's structure and ground state.", "In a wide-gap oxide of Ti, V, Nb, Ta, Mo or W, the gap in r²SCAN is typically 0 to 15% below the measured edge of absorption, by our tests."], "caution": "The crystal's structure or ground state is in some doubt; see the notes after the results.", "values": {"mean_charges_e": {"Mg": 1.77, "W": 3.16, "O": -1.41}, "mean_basin_volumes_Å3": {"Mg": 4.8, "W": 8.4, "O": 13.2}}, "structure": {"cell": {"a": 5.095, "b": 5.3, "c": 9.093, "beta": 123.81}, "sites": [["Mg", "2a", 0, 0, 0], ["Mg", "4e", 0.2287, 0.0527, 0.7363], ["W", "2d", 0.5, 0, 0.5], ["O", "4e", 0.1316, 0.1764, 0.4456], ["O", "4e", 0.2507, 0.6978, 0.4172], ["O", "4e", 0.3925, 0.074, 0.2636]], "relaxed_in": "r²SCAN", "starting_structure": "a calculated one from the Materials Project"}, "ground_state": {"method": "r²SCAN", "program": "our DFT code", "energy_above_hull_meV_per_atom": 62, "magnetic_order": "none"}, "notes_on_the_results": {"notes": ["The remaining notes are on the crystal's structure and ground state.", "Another structure of this formula, one from Alexandria in space group R-3, lies 29 meV per atom below the crystal."]}, "run_times": {"this_property": ["Our DFT code, r²SCAN single point with Bader charges (20 atoms, 200 k-points): 10 s on 16 vCPUs (AMD EPYC)."]}}